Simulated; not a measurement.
{"formula": "ZnNiTe", "space_group": "R3m", "property": "one free layer's structure and bands, and the energy to peel it off the crystal", "method": {"name": "r²SCAN+rVV10", "program": "dft", "known_error": "In our tests its exfoliation energies lay within the wide scatter of measurements for three crystals and 35% under the one measurement for a fourth, and of gapless layers only graphene has been compared, whose work function it put 0.3 eV too low."}, "notes": ["The layer is polar, so its work functions are for its lower face and then its upper one, by the heights in its structure.", "The layer's values leave out spin–orbit coupling.", "The shortest contact between the crystal's layers is Te–Te.", "The layer was relaxed with about 14 Å of vacuum between its images, keeping its symmetry, and wasn't tested for distortions or unstable vibrations. Its cell is converged to about 0.3% by its stress, with any steps made between relaxations in fixed cells.", "The space group and the ground state are the bulk crystal's, as are the sizes of the errors in the later notes, though their warnings about the method hold for the layer too."], "structure": {"free_layer": {"layer_group_in_its_standard_setting": "p3m1", "cell": {"a": 4.042, "b": 4.042, "gamma": 120.0}, "columns": ["element", "x", "y", "height_Å"], "atoms": [["Zn", 0.3333, 0.6667, -1.119], ["Zn", 0.6667, 0.3333, 0.443], ["Ni", 0.0, 0.0, 0.008], ["Ni", 0.3333, 0.6667, 1.401], ["Te", 0.0, 0.0, -2.491], ["Te", 0.0, 0.0, 2.491]], "relaxed_in": "r²SCAN+rVV10"}, "bulk_crystal": {"cell": {"a": 4.042, "c": 24.47}, "sites": [["Zn", "3a", 0, 0, 0], ["Zn", "3a", 0, 0, 0.3971], ["Ni", "3a", 0, 0, 0.1026], ["Ni", "3a", 0, 0, 0.7123], ["Te", "3a", 0, 0, 0.6098], ["Te", "3a", 0, 0, 0.8143]], "relaxed_in": "r²SCAN+rVV10", "starting_structure": "a calculated one from the Alexandria database"}}, "values": {"exfoliation_energy_meV_per_Å2": 24.9, "exfoliation_energy_meV_per_atom": 59, "layer_band_gap_eV": 0.0, "layer_states_at_fermi_level_per_eV_per_atom": 0.59, "layer_work_function_eV": [4.81, 4.42], "layer_step_in_vacuum_level_eV": 0.4, "layer_magnetic_order": "none", "layer_thickness_between_outermost_nuclei_Å": 4.98, "layer_strain_when_freed_percent": 0.0, "layer_spacing_in_the_crystal_Å": 8.16, "shortest_contact_between_layers_Å": 3.92}, "ground_state": {"method": "r²SCAN+rVV10", "program": "dft", "energy_above_hull_meV_per_atom": 72, "magnetic_order": "none"}, "run_times": {"this_property": ["r²SCAN+rVV10 single point, 5 runs (6 atoms, 1,568 k-points): 15 to 32 s each on 16 vCPUs (AMD EPYC), summing to 1.7 min.", "r²SCAN+rVV10 single point, 4 runs (6 atoms, 196 k-points, cell with vacuum): from 21 s to 64 s (spin-polarised) on 4 vCPUs (Intel Xeon), summing to 2.9 min.", "r²SCAN+rVV10 relaxation in a fixed cell, 2 runs (6 atoms, 196 k-points, cell with vacuum, 4 steps): 8 s each on 16 vCPUs (AMD EPYC).", "r²SCAN+rVV10 single point with band energies (6 atoms, 196 k-points, bands at 115 k-points, cell with vacuum): 12 s on 16 vCPUs (AMD EPYC).", "Together these used 47 vCPU-minutes."]}}